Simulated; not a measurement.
{"formula": "MnP4", "space_group": "Cc", "property": "point defect", "of": {"defect": "Se on P's site", "site": ["P", "4a", 0.1951, 0.2467, 0.4405]}, "method": {"name": "r²SCAN supercell at one k-point, searched from several starting structures in PBEsol, corrected for its size, and set against HSE06's band edges", "program": "VASP 6.6.1, with our DFT code for the band edges and the permittivity, our DFT code for the search for higher spins, and pydefect 0.10.1 for the correction", "known_error": "Twenty donors' levels were 0.15 eV from measured ones on average, but the seven deeper than 0.1 eV were 0.4 off and the worst 1.4; formation energies were 0.5 eV off for Schottky and Frenkel pairs, nearly all in halides, and a like calculation of neutral oxygen vacancies was 0.8 eV off."}, "caution": "Some of these results are doubtful; see the notes after them.", "values": {"host_band_gap_eV": 1.72, "stable_charges": [1, 0, -1], "further_charges_may_be_stable": true, "transition_levels": [{"charges": "+1/0", "above_valence_band_eV": 1.15, "below_conduction_band_eV": 0.57}, {"charges": "0/-1", "above_valence_band_eV": 1.33, "below_conduction_band_eV": 0.39}], "formation_energy_with_fermi_level_at_valence_band_top_eV": {"+1": 0.31, "0": 1.46, "-1": 2.79}, "formation_energy_with_fermi_level_in_mid_gap_eV": 1.17, "growth_for_these_energies": {"favours_the_defect": "most", "chemical_potentials_from_elements_at_0_K_eV": {"Se": -0.32, "P": -0.04}, "in_equilibrium_with": ["solid MnPSe₃ (structure by analogy)"]}, "unpaired_electrons": {"+1": 0, "0": 1, "-1": 2}, "capture_of_a_carrier": {"charge_before": 0, "captures": "hole", "zero_phonon_line_eV": 1.15, "relaxation_energy_eV": 0.27, "mean_phonon_energy_meV": 39, "huang_rhys_factor": null, "classical_barrier_to_nonradiative_capture_eV": null, "emission_peak_if_radiative_eV": 0.89, "emission_width_at_300_K_eV": 0.3}}, "structure": {"cell": {"a": 5.096, "b": 10.503, "c": 10.859, "beta": 93.82}, "sites": [["Mn", "4a", 0, 0.1, 0], ["Mn", "4a", 0.2184, 0.2278, 0.2217], ["P", "4a", 0.0186, 0.1156, 0.7875], ["P", "4a", 0.0303, 0.4183, 0.7624], ["P", "4a", 0.1873, 0.4498, 0.9573], ["P", "4a", 0.1951, 0.2467, 0.4405], ["P", "4a", 0.2885, 0.0555, 0.5215], ["P", "4a", 0.3033, 0.2533, 0.021], ["P", "4a", 0.4135, 0.1199, 0.7113], ["P", "4a", 0.425, 0.4276, 0.6966]], "relaxed_in": "r²SCAN", "starting_structure": "a calculated one from the Materials Project"}, "ground_state": {"method": "r²SCAN", "program": "our DFT code", "energy_above_hull_meV_per_atom": 0, "magnetic_order": "none"}, "notes_on_the_results": {"notes": ["Charges from +1 to −1 were calculated, in a supercell of 80 atoms whose images lie 10.2 Å apart. There, at one mean-value k-point, away from Γ, VASP relaxed twelve defect structures with PBEsol, and then, with r²SCAN, the best at each charge that the defect held. A relaxation stops, often at its first step in the second functional, once it is predicted to gain under 4 meV more in the first or 8 meV in the second, and that gain is counted. One that runs out of steps may have up to 50 meV left. The size correction (after Kumagai and Oba) uses a static permittivity of 20 to 23 by axis. Of three sites it is on the one that is lowest at a charge of +1, by 0.46 and 0.47 eV in PBEsol. Its other charges were started only there, and on another site its levels may differ. Of the eight sites that P has, only three were calculated.", "Aligned by the mean electrostatic potential, HSE06's valence-band top lies 0.72 eV below r²SCAN's, and its conduction-band bottom 0.25 eV above r²SCAN's, whose gap is 0.75 eV with the supercell's settings. Unless it is said below, a deep level stays put while those edges move, so its depth changes by that edge's shift.", "At a charge of +1, it has 2 P at 2.34 Å and 2 Mn at 2.36 to 2.45 Å, where P had 2 P at 2.23 Å and 2 Mn at 2.30 to 2.39 Å. At a charge of 0, with one unpaired electron and 74% of the atoms' spin on two Mn, it has 2 P at 2.33 Å and 2 Mn at 2.36 to 2.43 Å, where P had 2 P at 2.23 Å and 2 Mn at 2.30 to 2.39 Å. At a charge of −1, with two unpaired electrons and 82% of the atoms' spin on four Mn, it has 2 P at 2.32 to 2.35 Å and 2 Mn at 2.35 to 2.42 Å, where P had 2 P at 2.23 Å and 2 Mn at 2.30 to 2.39 Å.", "Where a closed shell's last filled and first empty orbitals lay close in energy and were at least partly localised, our DFT code relaxed it in r²SCAN both without spin and as a triplet. For the charge of −1, where they lay 0.11 eV apart, the triplet was then relaxed in VASP too, and there it lies 0.80 eV lower than the closed shell once the spread carriers have moved with the band edges (0.29 eV lower before), and so takes its place. No state with opposed spins and no net moment was sought.", "At a charge of 0 the defect can capture a hole from the valence-band top, which frees 1.15 eV. The atoms then move, by 1.5 amu^½ Å in mass-weighted distance, and give 0.27 eV to phonons, so the emission peaks at 0.89 eV. Of that relaxation, 0.02 eV is the correction for the cell's size, mostly for the ions' polarisation beyond it. The motion and its forces are only those within the cell. By the forces that set off that motion, the phonons' mean energy is 39 meV. That makes the band 0.24 eV wide at half its height in the cold, and 0.30 eV at 300 K. The classical barrier to capture and the Huang–Rhys factor are too sensitive to the small forces that were left on the initial structure to be given. Any error in HSE06's gap passes into these energies. Stiff modes rule the phonons' mean energy, so a Huang–Rhys factor made from it would be a lower bound. In our tests in GaN, this method's emission peaks were 0.15 to 0.9 eV too low.", "At a charge of −1 the extra electrons spread widely from each of the search's usual starting structures that settled in PBEsol, whose conduction band lies too low. So four distorted starting structures were relaxed again at a k-point where that band lies 0.09 eV higher. None gave a settled structure with those electrons localised in the gap. The triplet at that charge comes from a separate test. A DX centre isn't ruled out.", "The charge 0 is stable by only 0.09 eV, which is within this method's error, so it may not be stable at all. Each charge's spin was chosen at a k-point that splits degenerate levels, and in PBEsol unless another came close there or a triplet was run as above, so a higher one may be the true one. Only the nearest neighbours are listed, so longer bonds may be left out.", "Another form of this crystal is 1 meV per atom lower, so this one may be unstable to a distortion that this supercell can't hold.", "The remaining notes are on the crystal's structure and ground state.", "At its size, the gap in r²SCAN is typically 20 to 40% too narrow, by our tests, and can be under half the real one."]}, "run_times": {"this_property": ["Our DFT code, r²SCAN single point (20 atoms, 40 k-points): 15 s on 4 vCPUs (Intel Xeon 6975P-C).", "Our DFT code, HSE06 single point with band energies (20 atoms, 75 k-points, bands at 4 k-points): 14 min on 16 vCPUs (Intel Xeon).", "Our DFT code, r²SCAN single point with band energies (20 atoms, 75 k-points, bands at 4 k-points): 18 s on 4 vCPUs (Intel Xeon 6975P-C).", "Our DFT code, r²SCAN DFPT Γ-point phonons, permittivity and Born charges with their ground state (20 atoms, 144 k-points, further k-points of its own for the field's response): 8 s on one H100 GPU.", "pydefect, finite-size charge corrections, 16 runs: 2 to 5 s each on 4 vCPUs, summing to 45 s.", "Our DFT code, r²SCAN relaxation of a supercell's atoms, to compare its spins, 2 runs (80 atoms, 1 k-point): 66 s (3 steps) and 11 min (spin-polarised, 5 steps) on 4 vCPUs (Intel Xeon).", "Its runs, timed or not, include those on the perfect crystal, and any on an element, but not those behind its hull of competing phases."]}}